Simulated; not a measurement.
{"formula": "Fe2TiO4", "space_group": "Imma", "property": "relaxed structure and ground state", "method": {"name": "LDA", "program": "dft", "in_general": "The crystal is relaxed with density functional theory in a plane-wave PAW code, using LDA, the local density approximation, with spin. DFT starts from a learned potential's guess (PET-MAD or PET-OMat) where that lies near the starting structure, and from the starting structure too where the guess goes far. A few collinear magnetic orders are tried wherever a moment survives, and the relaxation keeps the starting symmetry unless such an order lowers it. All this is at 0 K, for perfectly ordered crystals, without zero-point energy, spin–orbit coupling, a Hubbard U or long-range dispersion forces.", "caveats": ["The ground state's runs didn't search the filling of the open d or f shell, so a state of lower energy, perhaps with a gap, may have been missed.", "Its PAW files were made for PBE, and in tests two programs' LDA formation energies typically differed by 0.01 eV per atom, and by 0.02 in oxides.", "The real crystal is a cubic inverse spinel, with Ti and Fe mixed on the octahedral sites. This is an ordered model of it, in Imma, whose a and b axes lie at 45° to the cube's."]}, "structure": {"cell": {"a": 5.658, "b": 5.928, "c": 8.234}, "sites": [["Fe", "4c", 0.25, 0.25, 0.25], ["Fe", "4e", 0, 0.25, 0.639], ["Ti", "4a", 0, 0, 0], ["O", "8h", 0, 0.0122, 0.2401], ["O", "8i", 0.2358, 0.25, 0.0038]], "relaxed_in": "LDA", "starting_structure": "a guess, made by putting its elements into the structure of NiFe2O4 from the Materials Project", "before_relaxation": {"space_group": "Imma", "cell": {"a": 6.054, "b": 6.057, "c": 8.507}, "sites": [["Fe", "4c", 0.25, 0.25, 0.25], ["Fe", "4e", 0, 0.25, 0.6225], ["Ti", "4a", 0, 0, 0], ["O", "8h", 0, 0.0135, 0.2477], ["O", "8i", 0.2404, 0.25, 0.0084]]}}, "values": {"volume_Å3_per_atom": 9.86, "density_g_per_cm3": 5.38, "formation_energy_eV_per_atom": -2.035, "band_gap_eV": 0.0, "magnetic_order": "ferrimagnetic", "net_spin_moment_μB_per_formula_unit": 0.56, "largest_atomic_spin_moment_μB": 2.87}, "notes_on_the_results": {"notes": ["Relaxed Fe₂TiO₄: space group Imma, 14 atoms in the primitive cell, 9.86 Å³ per atom, 5.38 g/cm³", "Neighbours: Fe1 has 6 O (4 at 2.00 and 2 at 2.03 Å) [FeO₆ octahedron, angles 86 to 94°]. Fe2 has 4 O (2 at 1.85 and 2 at 1.90 Å) [FeO₄ tetrahedron, angles 104 to 115°]. Ti has 6 O (2 at 1.98 and 4 at 1.99 Å) [TiO₆ octahedron, angles 84 to 96°]. O1 has 3 Fe (1 at 1.85 and 2 at 2.00 Å) and 1 Ti at 1.98 Å. O2 has 2 Fe at 1.90 and 2.03 Å and 2 Ti at 1.99 Å. The shortest Fe–Fe distance is 2.83 Å, Fe–Ti 2.90 Å and Ti–Ti 2.96 Å.", "DFT ends in this structure both from the starting structure and from a learned potential's guess.", "Formation energy: −2.035 eV per atom, from hcp Fe (space group P6_3/mmc; LDA puts this form 160 meV per atom lower than bcc Fe), ω-Ti (space group P6/mmm; LDA puts this form 24 meV per atom lower than hcp Ti) and O₂ molecules.", "Magnetism: undecided, since the lowest states are too close to rank with confidence. One has a net moment of 4.0 μB per formula unit, and the results here are for another, which is ferrimagnetic, with a net moment of 0.56 μB per formula unit (μ₀M = 0.095 T). Spins are parallel out to 3.37 Å, and opposed in all of the Fe1–Fe2 pairs at 3.41 Å and in all at 3.50 Å. The moments within atomic spheres, whose radii are about 0.4 of each atom's shortest bond and so grow with it, are Fe1 −2.71, Fe2 2.87, O2 0.03 μB.", "This is the lowest state found from 21 collinear starts. On one structure close to the final one, rougher runs with fewer k-points give the states these energies in meV per Fe, by the share of pairs that are opposed: this order (none of Fe1–Fe1 at 2.83 Å, all of Fe1–Fe2 at 3.41 Å and all at 3.50 Å), −128; none of Fe1–Fe1 at 2.83 Å, all of Fe1–Fe2 at 3.41 Å and none at 3.50 Å, −74; half of Fe1–Fe1 at 2.83 Å, 3/4 of Fe1–Fe2 at 3.41 Å and 3/4 at 3.50 Å, −45; all of Fe1–Fe1 at 2.83 Å, half of Fe1–Fe2 at 3.41 Å and half at 3.50 Å, −6.8; parallel (0.4 to 2.9 μB on Fe), 0. With each relaxed and with the full k-points, this state lies 2.9 meV per Fe below parallel spins. The list leaves out further states, from +27 up.", "Band gap (LDA): none, so it is a metal. The density of states at the Fermi level, averaged over about 0.1 eV, is 0.85 per eV per atom. Its spin polarisation is 12%, in favour of the minority spin."]}, "run_times": {"this_calculation": ["The learned potential PET-OMat, first guess at the structure, which DFT may not use (14 atoms): 14 s on 4 vCPUs (AMD EPYC).", "LDA single point, 20 runs: from 3 s (14 atoms, 5×5×5 k-mesh, light settings) to 3.0 min (14 atoms, 144 k-points, spin-polarised, light settings) on 4 vCPUs (Intel Xeon), summing to 17 min.", "LDA single point, 10 runs (spin-polarised): from 15 s (28 atoms, 64 k-points, light settings) to 2.3 min (28 atoms, 96 k-points, light settings) on 16 vCPUs (Intel Xeon), summing to 7.7 min.", "LDA relaxation, 8 runs: from 23 s (14 atoms, 300 k-points, 2 steps) to 7.6 min (28 atoms, 150 k-points, spin-polarised, 7 steps) on 16 vCPUs (Intel Xeon), summing to 18 min.", "LDA single point with band energies (14 atoms, 9×9×9 k-mesh, bands at 244 k-points, spin-polarised): 42 s on 16 vCPUs (Intel Xeon).", "Together these used 8.1 vCPU-hours."]}}